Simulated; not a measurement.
{"series": "cyclo[C(C)CCHCHCH]*, on the clean faces of conductors", "what_changes": "the face", "about": "These values are gathered from the members' own records, and the series may have further members that aren't given here. A pair of members is compared in the methods that have both. The methods disagree on it if two put it in opposite orders, each by more than any stated margin, and it's otherwise too close to tell if one is within that margin. Signs are counted likewise. A percentage is null where the mean size is within the margin. Agreement between methods doesn't show that they're right.", "quantities": [{"quantity": "the energy of 6 CH4(g) → cyclo[C(C)CCHCHCH]* + 10.5 H2(g), in eV", "methods_and_checks": ["Plane-wave PAW DFT. rev-vdW-DF2 made the structures and vibrations, from starts that learned potentials proposed, and r²SCAN+rVV10, optB88-vdW and RPBE are single points on those structures. optB88-vdW is close kin to rev-vdW-DF2, so their agreement shows little, and RPBE has no dispersion, so it binds large fragments too weakly. A star marks what is adsorbed. Each fragment is alone in its cell on a clean face, where a film that grows is crowded and rough. Energies are electronic, with no zero-point energy unless they say so. Against 9 binding energies of H, O and small molecules on Ru, Rh and Ir, derived from measurements, the mean absolute error was 0.33 eV (29% of the mean size) in rev-vdW-DF2, 0.49 (43%) in r²SCAN+rVV10, 0.33 (29%) in optB88-vdW and 0.29 (25%) in RPBE. In rev-vdW-DF2, all of them were too strong. RPBE's error is mostly that of NH₃ and two alkanes, which it binds too weakly or not at all. In rev-vdW-DF2, 7 differences between them of over 0.2 eV (0.61 on average) were 25% off, and 100% had the right sign. So rev-vdW-DF2 missed our pass mark (0.2 eV and 25%, with differences under 50% off and 85% right in sign). Trends between faces are barely tested. No measured case had a halogen, a precursor or a large ligand, or was on Mo or a compound."], "members": [{"member": "Al₃Sc(111)", "rev-vdW-DF2": 7.31, "r²SCAN+rVV10": 8.28, "optB88-vdW": 7.2, "RPBE": 9.16}, {"member": "Ir(111)", "rev-vdW-DF2": 6.56, "r²SCAN+rVV10": 7.23, "optB88-vdW": 6.71, "RPBE": 8.52}, {"member": "Ir(211)", "rev-vdW-DF2": 5.69, "r²SCAN+rVV10": 6.18, "optB88-vdW": 5.9, "RPBE": 7.7}, {"member": "NiSi(111)", "note": "It moves an atom of the slab by 1.61 Å, so it doesn't simply lie on the face as that was cut.", "rev-vdW-DF2": 7.19, "r²SCAN+rVV10": 7.81, "optB88-vdW": 7.28, "RPBE": 9.05}, {"member": "Rh(111)", "rev-vdW-DF2": 6.76, "r²SCAN+rVV10": 7.46, "optB88-vdW": 6.86, "RPBE": 8.72}, {"member": "Rh(211)", "rev-vdW-DF2": 5.98, "r²SCAN+rVV10": 6.52, "optB88-vdW": 6.22, "RPBE": 8.33}, {"member": "Ru(0001)", "rev-vdW-DF2": 6.04, "r²SCAN+rVV10": 6.76, "optB88-vdW": 6.24, "RPBE": 8.22}], "agreement": {"margin": 0.05, "all methods but RPBE": {"on_each_member's_sign": {"agree": 7, "disagree": 0}, "on_each_pair's_order": {"agree": 19, "disagree": 1, "too_close_to_tell": 1}}, "all methods": {"on_each_member's_sign": {"agree": 7, "disagree": 0}, "on_each_pair's_order": {"agree": 19, "disagree": 2}}, "r²SCAN+rVV10 against rev-vdW-DF2": {"on_each_member's_sign": {"agree": 7, "disagree": 0}, "on_each_pair's_order": {"agree": 21, "disagree": 0}, "mean_difference": 0.673, "mean_absolute_difference_as_percent_of_the_mean_size": 10.3, "mean_absolute_difference_in_changes_between_members_as_percent_of_their_mean_size": 23.5}, "optB88-vdW against rev-vdW-DF2": {"on_each_member's_sign": {"agree": 7, "disagree": 0}, "on_each_pair's_order": {"agree": 19, "disagree": 1, "too_close_to_tell": 1}, "mean_difference": 0.126, "mean_absolute_difference_as_percent_of_the_mean_size": 2.4, "mean_absolute_difference_in_changes_between_members_as_percent_of_their_mean_size": 17.4}, "RPBE against rev-vdW-DF2": {"on_each_member's_sign": {"agree": 7, "disagree": 0}, "on_each_pair's_order": {"agree": 20, "disagree": 1}, "mean_difference": 2.02, "mean_absolute_difference_as_percent_of_the_mean_size": 31.1, "mean_absolute_difference_in_changes_between_members_as_percent_of_their_mean_size": 27.4}}}]}